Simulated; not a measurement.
{"formula": "Mg2ZnN2", "space_group": "I4/mmm", "property": "lattice thermal conductivity", "of": {"temperature_K": 600}, "method": {"name": "the phonons' Boltzmann equation with three-phonon, four-phonon and isotope scattering, and wave-like tunnelling between branches, on forces from r²SCAN", "program": "The DFT code, phono3py 4.13 and FourPhonon 1.3, with our own scripts for the force constants", "known_error": "In our test of r²SCAN near 300 K on 44 crystals that are bonded in three dimensions, it lay typically 13% above single crystals' measured values and 50% above polycrystals', and one in ten was off by a factor of 2."}, "notes": ["The crystal is taken as perfectly ordered, and any mixing of its elements on one kind of site, as in a solid solution, would usually lower the conductivity, and greatly if their masses differ widely.", "The conductivity is a mean over directions, for the perfect lattice as it is at 0 K, whether or not that survives to this temperature.", "The force constants were fitted to the forces in 102 randomly displaced supercells, with Born charges found by perturbation theory with r²SCAN.", "The strongest bonds set the cubic forces' share, which says little of a loosely held atom.", "The carriers' medians are weighted by the heat that each mode carries, and that of the free path needn't be the product of the other two. These medians follow whichever modes still carry the heat, so more scattering can raise them.", "Branches are counted from the lowest at each wavevector.", "The phonons' mesh has 2,890 wavevectors, and a listed mode's share of the heat is that of all its equivalent wavevectors together. The modes nearest Γ also stand for the longer waves that the mesh misses, so their shares, and those of the lowest frequencies, depend on the mesh.", "Tunnelling between branches is in the conductivity, and is left out of the shares of the heat and of the medians.", "The grains' walls are taken to scatter every phonon. The values by axis within one grain have the bulk crystal's tunnelling.", "Wavevectors q are in the reciprocal axes of the conventional cell."], "structure": {"cell": {"a": 3.128, "c": 12.132}, "sites": [["Mg", "4e", 0, 0, 0.3277], ["Zn", "2a", 0, 0, 0], ["N", "4e", 0, 0, 0.1504]], "relaxed_in": "r²SCAN", "starting_structure": "a calculated one, made by putting other elements into a structure from the Materials Project or the Crystallography Open Database and relaxing it with the learned potential PET-OMat"}, "values": {"conductivity_W_per_m_K": 8.3, "conductivity_by_axis_W_per_m_K": {"a": 7.6, "b": 7.6, "c": 9.8}, "isotopically_pure_conductivity_W_per_m_K": 8.6, "conductivity_in_100_nm_grains_W_per_m_K": 6.1, "conductivity_by_axis_within_one_100_nm_grain_W_per_m_K": {"a": 5.8, "b": 5.8, "c": 6.8}, "frequency_below_which_heat_is_carried_in_100_nm_grains_cm-1": {"50%": 148, "90%": 391}, "percent_of_heat_by_the_lowest_three_branches_in_100_nm_grains": 59, "lattice_thermal_diffusivity_mm2_per_s": 2.6, "isochoric_heat_capacity_MJ_per_m3_K": 3.25, "heat_carriers": {"median_free_path_nm": 13, "median_speed_km_per_s": 4.2, "median_lifetime_ps": 3.1, "percent_of_heat_capacity_that_carries_half_the_heat": 1.3}, "frequency_below_which_heat_is_carried_cm-1": {"50%": 108, "90%": 340}, "percent_of_heat_by_frequency_cm-1": {"0 to 50": 21, "50 to 100": 27, "100 to 150": 16, "150 to 200": 13, "200 to 250": 6, "250 to 300": 4, "300 to 350": 4, "350 to 400": 3, "400 to 450": 3, "over 450": 4}, "percent_of_heat_by_branch": {"1": 21, "2": 20, "3": 28, "4": 6, "5": 6, "6": 2, "7 to 15": 17}, "modes_that_carry_the_most_heat": [{"branch": 3, "at": "q = (1/17, 0, 1/5)", "equivalent_wavevectors": 8, "frequency_cm-1": 61, "speed_km_per_s": 7.8, "lifetime_ps": 21, "percent_of_heat": 5.0}, {"branch": 1, "at": "q = (1/17, 0, 0)", "equivalent_wavevectors": 4, "frequency_cm-1": 20, "speed_km_per_s": 3.4, "lifetime_ps": 120, "percent_of_heat": 3.3}, {"branch": 1, "at": "q = (1/17, 1/17, 1/5)", "equivalent_wavevectors": 8, "frequency_cm-1": 49, "speed_km_per_s": 4.6, "lifetime_ps": 38, "percent_of_heat": 2.9}, {"branch": 2, "at": "q = (1/17, 1/17, 0)", "equivalent_wavevectors": 4, "frequency_cm-1": 45, "speed_km_per_s": 4.7, "lifetime_ps": 59, "percent_of_heat": 2.6}, {"branch": 3, "at": "q = (1/17, 0, 0)", "equivalent_wavevectors": 4, "frequency_cm-1": 49, "speed_km_per_s": 7.2, "lifetime_ps": 18, "percent_of_heat": 2.2}, {"branch": 1, "at": "q = (0, 0, 1/5)", "equivalent_wavevectors": 2, "frequency_cm-1": 16, "speed_km_per_s": 2.9, "lifetime_ps": 250, "percent_of_heat": 2.1}, {"branch": 2, "at": "q = (0, 0, 1/5)", "equivalent_wavevectors": 2, "frequency_cm-1": 16, "speed_km_per_s": 2.9, "lifetime_ps": 250, "percent_of_heat": 2.1}, {"branch": 3, "at": "q = (0, 0, 1/5)", "equivalent_wavevectors": 2, "frequency_cm-1": 53, "speed_km_per_s": 9.6, "lifetime_ps": 18, "percent_of_heat": 1.7}], "heat_capacity_weighted_anharmonic_linewidth_percent_of_frequency": 3.5, "cubic_forces_at_classical_thermal_displacements_percent_of_harmonic": 22, "four_phonon_percent_of_heat_carrying_phonons_scattering": 13, "tunnelling_percent_of_conductivity": 5}, "ground_state": {"method": "r²SCAN", "program": "dft", "energy_above_hull_meV_per_atom": 62, "magnetic_order": "none"}, "notes_on_the_results": {"notes": ["The conductivity would be 17% higher without four-phonon scattering, and 1% lower in the relaxation-time approximation.", "Our own correction for the longest sound waves, which phono3py's mesh samples poorly, gives 9% of the conductivity.", "Tunnelling isn't calculated again for the mean values without four-phonon scattering, with one isotope of each element and in grains, but is held at 0.39 W/(m K).", "By the fitted force constants, the lowest optical mode at Γ is 164 cm⁻¹, moving the atoms mostly perpendicular to c, with 53% of its kinetic energy on Zn, 35% on Mg and 11% on N; and the lowest mode of the waves that double the cell, at the zone-boundary point q = (0, 0, 1), is 74 cm⁻¹, moving the atoms mostly perpendicular to c, with 61% of its kinetic energy on Mg and 39% on N.", "A separate calculation of its harmonic spectrum, by frozen waves, found no imaginary mode at its own wavevectors.", "The remaining notes are on the crystal's structure and ground state.", "The crystal lies 62 meV per atom above another structure of this formula, one from our own calculations in space group I4/mmm too but with its atoms arranged differently.", "At its size, the gap in r²SCAN is typically 20 to 40% too narrow, by our tests, and can be under half the real one."]}, "run_times": {"this_property": ["Drawing of randomly displaced supercells: 1 s on 4 vCPUs (AMD EPYC).", "r²SCAN single point, 102 runs: from 8 s (20 atoms, 24 k-points) to 23 s (25 atoms, 36 k-points) on 4 vCPUs (AMD EPYC), summing to 24 min.", "r²SCAN single point, 4 runs (30 atoms, 48 k-points): 12 to 14 s each on 16 vCPUs (AMD EPYC), summing to 51 s.", "r²SCAN DFPT permittivity and Born charges with their ground state (5 atoms, 400 k-points, further k-points of its own for the field's response): 21 s on 4 vCPUs (AMD EPYC).", "phono3py and FourPhonon, phonon Boltzmann transport with three-phonon scattering and randomly sampled four-phonon processes, after a fit of force constants to given forces (5 atoms, 2,890 three-phonon q-points): 3.5 min on 16 vCPUs (AMD EPYC).", "Together these used 2.8 vCPU-hours."]}}